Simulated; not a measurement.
{"formula": "RuAl3", "space_group": "P4_2/mnm", "property": "effective masses", "method": {"name": "r²SCAN without spin–orbit coupling or phonons, as the bare bands' conductivity masses, averaged over each edge's carriers at 300 K", "program": "The DFT code and BoltzTraP2 26.3.1", "known_error": "We have no test on the edges of a gap that may lie between d levels, whose masses depend strongly on the functional."}, "notes": ["A carrier's mass is the harmonic mean over directions.", "The distance to the next band is the least at one k-point, among the states within 0.1 eV of the edge.", "Spin–orbit coupling splits a degenerate valence top, and can make the holes' density-of-states mass lighter.", "Coordinates of k are in the reciprocal axes of the conventional cell.", "The remaining notes are on the crystal's structure and ground state.", "In an intermetallic compound, boride, carbide or silicide of a transition metal, the gap in r²SCAN can be too wide as well as too narrow."], "caution": "Some of these results are doubtful; see the notes after them.", "values": {"electron_mass_mₑ": 0.78, "electron_masses_by_direction_mₑ": {"in the ab plane": 1.1, "along c": 0.5}, "electron_density_of_states_mass_mₑ": 1.2, "effective_density_of_conduction_states_at_300_K_per_cm3": 3.3e+19, "conduction_bottom_at": "near k = (0.01, 0.01, 0.37)", "distance_to_the_next_conduction_band_eV": 0.04, "hole_mass_mₑ": 0.52, "hole_masses_by_direction_mₑ": {"in the ab plane": 0.92, "along c": 0.28}, "hole_density_of_states_mass_mₑ": 1.4, "effective_density_of_valence_states_at_300_K_per_cm3": 4e+19, "valence_top_at": "A", "distance_to_the_next_valence_band_eV": 0.0}, "structure": {"cell": {"a": 6.493, "c": 6.549}, "sites": [["Ru", "4f", 0.1578, 0.1578, 0], ["Al", "4c", 0, 0.5, 0], ["Al", "8j", 0.3446, 0.3446, 0.2655]], "relaxed_in": "r²SCAN", "starting_structure": "a calculated one from the Alexandria database"}, "ground_state": {"method": "r²SCAN", "program": "dft", "energy_above_hull_meV_per_atom": 79, "magnetic_order": "none"}, "notes_on_the_results": {"notes": ["Two bands meet at the valence top, to within 5 meV.", "The gap of these bands, 0.26 eV, is well under HSE06's with spin–orbit coupling, 0.48, but HSE06 can overstate the gaps of such compounds, so either may be the nearer."]}, "run_times": {"this_property": ["r²SCAN single point with band energies, 2 runs (16 atoms, 5×5×5 k-mesh): 7 s (bands at 2 k-points) and 10 s (bands at 30 k-points) on 4 vCPUs (AMD EPYC).", "r²SCAN single point with band energies, 5 runs (16 atoms, 5×5×5 k-mesh): from 9 s (bands at 165 k-points) to 11 s (bands at 320 k-points) on 16 vCPUs (AMD EPYC), summing to 48 s.", "BoltzTraP2, band interpolation and Boltzmann transport (16 atoms, 6 bands, 616 irreducible k-points): 15 s on 4 vCPUs (AMD EPYC).", "Together these used 15 vCPU-minutes."]}}